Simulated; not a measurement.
{"formula": "EuZn2Ge2", "space_group": "P4/nmm", "property": "dilute substitutional solute", "of": {"solute": "In"}, "method": {"name": "r²SCAN supercell, relaxed in a fixed cell and corrected for its strain", "program": "dft", "known_error": "In pure non-magnetic metals, plain r²SCAN missed 22 measured heats of solution by 0.13 eV on average and up to 0.5, 32 changes of volume by 0.6 Å³ and up to 3.8, with transition metals' the worst, and 18 bindings with a vacancy by 0.07 eV and up to 0.2, and all three heats at saturation were 0.3 to 0.7 eV too high; no compound was checked; no magnet was checked in this functional."}, "notes": ["One atom of In took the place of one of Ge or Zn or Eu in an antiferromagnetic supercell of 100 atoms that repeats every 9.6 Å, and the atoms were relaxed in the fixed cell. Each of five unlike sites was calculated.", "An element's sites are numbered in the order in which the structure lists them.", "The remaining notes are on the crystal's structure and ground state.", "r²SCAN puts Eu's filled 4f levels too high, which narrows the gap of a compound of divalent Eu or closes it, and its volume can be 5% too small.", "r²SCAN can choose the wrong magnetic order in a metal."], "caution": "The crystal's structure or ground state is in some doubt; see the notes after the results.", "structure": {"origin_choice": 2, "cell": {"a": 4.313, "c": 10.484}, "sites": [["Eu", "2c", 0.25, 0.25, 0.2502], ["Zn", "2a", 0.75, 0.25, 0], ["Zn", "2c", 0.25, 0.25, 0.6328], ["Ge", "2b", 0.75, 0.25, 0.5], ["Ge", "2c", 0.25, 0.25, 0.8649]], "relaxed_in": "r²SCAN", "starting_structure": "a calculated one from the Materials Project"}, "values": {"replaces": "Ge", "site": ["Ge", "2b", 0.75, 0.25, 0.5], "heat_of_solution_from_its_element_eV": 0.07, "chemical_potential_of_the_replaced_atom_for_that_heat_from_its_element_eV": -0.06, "heat_of_solution_at_saturation_eV": 0.14, "change_of_volume_Å3_per_solute_atom": 7.3}, "ground_state": {"method": "r²SCAN", "program": "dft", "energy_above_hull_meV_per_atom": 0, "magnetic_order": "antiferromagnetic", "kind_of_order_is_decided_in_this_method": false}, "notes_on_the_results": {"notes": ["Its heat of solution on Ge1 is 0.07 eV, counted from tetragonal In (space group I4/mmm). That is for the growth of the host that favours the solute most, with a chemical potential, counted from the element at 0 K, of −0.06 eV for Ge, in equilibrium with solid Eu₃Zn₄Ge₄ (structure by analogy) and solid Eu₃Zn₈Ge₄ (structure by analogy). The heat would be 0.33 eV on Zn1, 0.55 eV on Ge2, 0.60 eV on Zn2 and 1.16 eV on Eu, in the growth that favours each. So those differences needn't be site preferences. The In prefers the site of Ge1 to that of Zn1 by 0.33 eV where the host is grown poorest in Ge, the site of Ge1 to that of Zn1 by 0.20 eV where it is poorest in Zn, and the site of Ge1 to that of Zn1 by 0.31 eV where it is poorest in Eu. At saturation the heat on Ge1 is 0.14 eV, with chemical potentials, counted from the elements at 0 K, of −0.01 eV for In and −0.01 eV for Ge, in equilibrium with solid Eu₃Zn₈Ge₄ (structure by analogy) and solid EuIn₂Ge₂ (structure by analogy). That heat depends on how stable solid Eu₃Zn₈Ge₄ and solid EuIn₂Ge₂ really are, for which only a predicted structure was used. The higher the heat at saturation, the less dissolves.", "With the In on Ge1, relaxing moves the nearest atoms: 4 Zn by 0.08 Å outwards; 4 Ge by 0.03 Å inwards. The In stays on the site, and as nearest neighbours has 4 Zn at 2.65 Å and 4 Ge at 3.02 Å. By the cell's stress and the host's bulk modulus, each atom of In would swell the crystal by 7.3 Å³, or 37% of a mean atom's volume. The In has next to no moment.", "On Zn1 the In would change the volume by +12.6 Å³, and has 4 Ge at 2.69 Å and 4 Zn at 3.11 Å. On Ge2 it would change the volume by +8.8 Å³, and has 5 Zn at 2.54 to 2.67 Å. On Zn2 it would change the volume by +15.2 Å³, and has 5 Ge at 2.61 to 2.72 Å. On Eu it would change the volume by +2.5 Å³, and has 8 Zn at 3.25 to 3.34 Å and 8 Ge at 3.29 to 3.47 Å.", "No site between the atoms was calculated. Each cell was relaxed again after the In had been pushed 0.3 Å off its place, so that no symmetry could hold it. That gained no more than 0.02 eV. A lower form may still have been missed. Zero-point motion and the entropy of vibrations are left out.", "The remaining notes are on the crystal's structure and ground state.", "The magnetic order is undecided, since the lowest states are too close to rank with confidence."]}, "run_times": {"this_property": ["Choice of a supercell: 1 s on 16 vCPUs (Intel Xeon).", "r²SCAN single point, 3 runs (20 atoms, 450 k-points, spin-polarised): 85 s to 4.4 min each on 16 vCPUs, summing to 8.3 min.", "r²SCAN single point, 5 runs (100 atoms, 90 k-points, spin-polarised): 27 to 36 min each on 32 vCPUs (Intel Xeon), summing to 2.6 h.", "r²SCAN relaxation in a fixed cell, 15 runs (100 atoms, 9 k-points, spin-polarised): from 3.4 min (4 steps) to 12 min (5 steps) on 16 vCPUs, summing to 2.2 h.", "Together these used 121 vCPU-hours.", "Its runs, timed or not, include those on the perfect crystal, but not any shared ones behind its elements' energies and its competing phases."]}}